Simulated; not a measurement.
{"formula": "Sr2OTe", "space_group": "P4/nmm", "property": "dielectric response", "method": {"name": "r²SCAN perturbation theory for the field, and r²SCAN+rVV10 finite displacements for the vibrations, at 0 K", "program": "dft", "known_error": "In our tests against measurements, in r²SCAN, electronic permittivities of main-group and closed-shell compounds were typically 4% too high (65 crystals), and static ones under 20 were 4% off (85, mostly measured at room temperature)."}, "notes": ["The indices and the reflectance, at normal incidence, hold well below the gap and above the vibrations, and the polarisability is by Clausius and Mossotti's relation. A single permittivity is a mean over directions, and the single index and the reflectance follow from the mean electronic permittivity. The principal indices are listed lowest first, and the birefringence is their spread.", "Tensors have x along a and y in the plane of a and b, and a Born tensor is that of the atom at its site's listed position, with a row for each direction of the field. An element's sites are numbered in the structure's order.", "The listed frequencies are harmonic, at Γ and transverse, with each degenerate set given once. Stability away from Γ wasn't calculated.", "The values leave out spin–orbit coupling.", "The remaining notes are on the crystal's structure and ground state.", "The gap in r²SCAN+rVV10 is typically 20 to 30% too narrow, by our tests.", "With spin–orbit coupling a gap in r²SCAN+rVV10 is usually too narrow, so it needn't be nearer the real one than the gap without."], "values": {"static_permittivity": 12.0, "electronic_permittivity": 4.77, "ionic_permittivity": 7.26, "refractive_index": 2.18, "principal_refractive_indices": [2.127, 2.212, 2.212], "birefringence": 0.084, "reflectance_below_the_gap": 0.138, "electronic_polarisability_Å3_per_formula_unit": 14.2, "static_permittivity_tensor": [[12.5, 0, 0], [0, 12.5, 0], [0, 0, 11.1]], "electronic_permittivity_tensor": [[4.89, 0, 0], [0, 4.89, 0], [0, 0, 4.53]], "born_charges_e": [{"site": "Sr1", "mean": 2.65, "tensor": [[2.68, 0, 0], [0, 2.68, 0], [0, 0, 2.6]]}, {"site": "Sr2", "mean": 2.33, "tensor": [[2.37, 0, 0], [0, 2.37, 0], [0, 0, 2.26]]}, {"site": "O", "mean": -2.79, "tensor": [[-2.67, 0, 0], [0, -2.67, 0], [0, 0, -3.02]]}, {"site": "Te", "mean": -2.2, "tensor": [[-2.38, 0, 0], [0, -2.38, 0], [0, 0, -1.84]]}], "infrared_active_frequencies_cm-1": [73, 90, 118, 177, 285, 392], "permittivity_that_each_adds": [0.89, 1.52, 2.23, 0.02, 1.95, 0.65], "other_optical_frequencies_cm-1": [50, 79, 90, 120, 136, 173, 285, 402], "highest_polar_longitudinal_frequency_cm-1": 471}, "structure": {"origin_choice": 2, "cell": {"a": 4.76, "c": 9.461}, "sites": [["Sr", "2a", 0.75, 0.25, 0], ["Sr", "2c", 0.25, 0.25, 0.3312], ["O", "2c", 0.25, 0.25, 0.0826], ["Te", "2c", 0.25, 0.25, 0.6928]], "relaxed_in": "r²SCAN+rVV10", "starting_structure": "a calculated one, made by putting other elements into a structure from the Materials Project or the Crystallography Open Database and relaxing it with the learned potential PET-OMat"}, "ground_state": {"method": "r²SCAN+rVV10", "program": "dft", "energy_above_hull_meV_per_atom": 1, "magnetic_order": "none"}, "notes_on_the_results": {"notes": ["Of the 7.26 that the ions add to the mean permittivity, 2.23 comes from the vibration at 118 cm⁻¹ (kinetic energy 66% Sr and 34% Te), 1.95 from that at 285 cm⁻¹ (90% O) and 1.52 from that at 90 cm⁻¹ (56% Te and 43% Sr). The lowest vibration that adds 0.1 or more is at 73 cm⁻¹ (70% Sr and 26% Te), and adds 0.89. The polar vibrations' mean frequency, weighted by what each adds and taken over inverse squares, is 116 cm⁻¹.", "The lowest optical vibration's kinetic energy is 64% Te and 35% Sr, and the highest one's 95% O.", "The structure's symmetry forbids piezoelectricity."]}, "run_times": {"this_property": ["r²SCAN+rVV10 finite-difference Γ-point phonons with their ground state (8 atoms, 64 k-points): 24 s on 16 vCPUs (AMD EPYC).", "r²SCAN DFPT permittivity and Born charges with their ground state (8 atoms, 64 k-points, further k-points of its own for the field's response): 31 s on 4 vCPUs (Intel Xeon 6975P-C).", "Together these used 8.5 vCPU-minutes."]}}